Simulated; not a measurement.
{"series": "decomposition of an adsorbed fragment, as the crystal changes (reaction: SiCl₂* → SiCl* + Cl*; face: (001)-2×1; cover of the other sites: none; strain: that of growth on Si; bridging neighbouring atoms of two dimers in one row (Si and Si))", "what_changes": "the crystal", "about": "These values are gathered from the members' own records, and the series may have further members that aren't given here. A pair of members is compared in the methods that have both. The methods disagree on it if two put it in opposite orders, each by more than any stated margin, and it's otherwise too close to tell if one is within that margin. Signs are counted likewise. A percentage is null where the mean size is within the margin. Agreement between methods doesn't show that they're right.", "quantities": [{"quantity": "the barrier from the lowest earlier minimum on the surface to the saddle, in eV", "methods_and_checks": ["Plane-wave PAW DFT on slabs in the DFT code, with no zero-point terms. A learned potential proposed the structures, r²SCAN+rVV10 converged them, and any other method is a single point on those. This sort of step missed our check against measurements. Against a barrier that we estimated from the measured lifetime of SiH₃ on Si(001) and an assumed prefactor, with zero-point terms added and the lowest of our mechanisms, r²SCAN+rVV10 was 0.34 eV too low (36% of its size). On the same structures the error was 0.34 eV (37%) in HSE06-D3(BJ), 0.53 eV (56%) in rev-vdW-DF2, 0.40 eV (43%) in RPBE. RPBE has no dispersion term, so can put a state that dispersion binds, as it does a large adsorbed molecule, far too high. The methods' agreement is therefore also counted without it."], "members": [{"member": "Si", "note": "Its own record lists a doubt.", "r²SCAN+rVV10": 0.57, "HSE06-D3(BJ)": 0.58, "rev-vdW-DF2": 0.27, "RPBE": 0.29}, {"member": "Si₀.₅Ge₀.₅", "note": "Its own record lists a doubt.", "r²SCAN+rVV10": 0.72, "HSE06-D3(BJ)": 0.75, "rev-vdW-DF2": 0.66, "RPBE": 0.65}], "agreement": {"margin": 0.03, "all methods but RPBE": {"on_each_member's_sign": {"agree": 2, "disagree": 0}, "on_each_pair's_order": {"agree": 1, "disagree": 0}}, "all methods": {"on_each_member's_sign": {"agree": 2, "disagree": 0}, "on_each_pair's_order": {"agree": 1, "disagree": 0}}, "HSE06-D3(BJ) against r²SCAN+rVV10": {"on_each_member's_sign": {"agree": 2, "disagree": 0}, "on_each_pair's_order": {"agree": 1, "disagree": 0}, "mean_difference": 0.02, "mean_absolute_difference_as_percent_of_the_mean_size": 3.1, "mean_absolute_difference_in_changes_between_members_as_percent_of_their_mean_size": 13.3}, "rev-vdW-DF2 against r²SCAN+rVV10": {"on_each_member's_sign": {"agree": 2, "disagree": 0}, "on_each_pair's_order": {"agree": 1, "disagree": 0}, "mean_difference": -0.18, "mean_absolute_difference_as_percent_of_the_mean_size": 27.9, "mean_absolute_difference_in_changes_between_members_as_percent_of_their_mean_size": 160.0}, "RPBE against r²SCAN+rVV10": {"on_each_member's_sign": {"agree": 2, "disagree": 0}, "on_each_pair's_order": {"agree": 1, "disagree": 0}, "mean_difference": -0.175, "mean_absolute_difference_as_percent_of_the_mean_size": 27.1, "mean_absolute_difference_in_changes_between_members_as_percent_of_their_mean_size": 140.0}}}, {"quantity": "the largest rise on the whole way from the reactants to the products, any desorption included, in eV", "methods_and_checks": ["Plane-wave PAW DFT on slabs in the DFT code, with no zero-point terms. A learned potential proposed the structures, r²SCAN+rVV10 converged them, and any other method is a single point on those. This sort of step missed our check against measurements. Against a barrier that we estimated from the measured lifetime of SiH₃ on Si(001) and an assumed prefactor, with zero-point terms added and the lowest of our mechanisms, r²SCAN+rVV10 was 0.34 eV too low (36% of its size). On the same structures the error was 0.34 eV (37%) in HSE06-D3(BJ), 0.53 eV (56%) in rev-vdW-DF2, 0.40 eV (43%) in RPBE. RPBE has no dispersion term, so can put a state that dispersion binds, as it does a large adsorbed molecule, far too high. The methods' agreement is therefore also counted without it."], "members": [{"member": "Si", "note": "Its own record lists a doubt.", "r²SCAN+rVV10": 0.57, "HSE06-D3(BJ)": 0.58, "rev-vdW-DF2": 0.27, "RPBE": 0.29}, {"member": "Si₀.₅Ge₀.₅", "note": "Its own record lists a doubt.", "r²SCAN+rVV10": 0.72, "HSE06-D3(BJ)": 0.75, "rev-vdW-DF2": 0.66, "RPBE": 0.65}], "agreement": {"margin": 0.03, "all methods but RPBE": {"on_each_member's_sign": {"agree": 2, "disagree": 0}, "on_each_pair's_order": {"agree": 1, "disagree": 0}}, "all methods": {"on_each_member's_sign": {"agree": 2, "disagree": 0}, "on_each_pair's_order": {"agree": 1, "disagree": 0}}, "HSE06-D3(BJ) against r²SCAN+rVV10": {"on_each_member's_sign": {"agree": 2, "disagree": 0}, "on_each_pair's_order": {"agree": 1, "disagree": 0}, "mean_difference": 0.02, "mean_absolute_difference_as_percent_of_the_mean_size": 3.1, "mean_absolute_difference_in_changes_between_members_as_percent_of_their_mean_size": 13.3}, "rev-vdW-DF2 against r²SCAN+rVV10": {"on_each_member's_sign": {"agree": 2, "disagree": 0}, "on_each_pair's_order": {"agree": 1, "disagree": 0}, "mean_difference": -0.18, "mean_absolute_difference_as_percent_of_the_mean_size": 27.9, "mean_absolute_difference_in_changes_between_members_as_percent_of_their_mean_size": 160.0}, "RPBE against r²SCAN+rVV10": {"on_each_member's_sign": {"agree": 2, "disagree": 0}, "on_each_pair's_order": {"agree": 1, "disagree": 0}, "mean_difference": -0.175, "mean_absolute_difference_as_percent_of_the_mean_size": 27.1, "mean_absolute_difference_in_changes_between_members_as_percent_of_their_mean_size": 140.0}}}, {"quantity": "the reaction energy, in eV", "methods_and_checks": ["Plane-wave PAW DFT on slabs in the DFT code, with no zero-point terms. A learned potential proposed the structures, r²SCAN+rVV10 converged them, and any other method is a single point on those. This sort of step missed our check against measurements. Against a barrier that we estimated from the measured lifetime of SiH₃ on Si(001) and an assumed prefactor, with zero-point terms added and the lowest of our mechanisms, r²SCAN+rVV10 was 0.34 eV too low (36% of its size). On the same structures the error was 0.34 eV (37%) in HSE06-D3(BJ), 0.53 eV (56%) in rev-vdW-DF2, 0.40 eV (43%) in RPBE. RPBE has no dispersion term, so can put a state that dispersion binds, as it does a large adsorbed molecule, far too high. The methods' agreement is therefore also counted without it."], "members": [{"member": "Si", "note": "Its own record lists a doubt.", "r²SCAN+rVV10": -0.25, "HSE06-D3(BJ)": -0.26, "rev-vdW-DF2": -0.46, "RPBE": -0.32}, {"member": "Si₀.₅Ge₀.₅", "note": "Its own record lists a doubt.", "r²SCAN+rVV10": 0.17, "HSE06-D3(BJ)": 0.21, "rev-vdW-DF2": 0.22, "RPBE": 0.33}], "agreement": {"margin": 0.03, "all methods but RPBE": {"on_each_member's_sign": {"agree": 2, "disagree": 0}, "on_each_pair's_order": {"agree": 1, "disagree": 0}}, "all methods": {"on_each_member's_sign": {"agree": 2, "disagree": 0}, "on_each_pair's_order": {"agree": 1, "disagree": 0}}, "HSE06-D3(BJ) against r²SCAN+rVV10": {"on_each_member's_sign": {"agree": 2, "disagree": 0}, "on_each_pair's_order": {"agree": 1, "disagree": 0}, "mean_difference": 0.015, "mean_absolute_difference_as_percent_of_the_mean_size": 11.9, "mean_absolute_difference_in_changes_between_members_as_percent_of_their_mean_size": 11.9}, "rev-vdW-DF2 against r²SCAN+rVV10": {"on_each_member's_sign": {"agree": 2, "disagree": 0}, "on_each_pair's_order": {"agree": 1, "disagree": 0}, "mean_difference": -0.08, "mean_absolute_difference_as_percent_of_the_mean_size": 61.9, "mean_absolute_difference_in_changes_between_members_as_percent_of_their_mean_size": 61.9}, "RPBE against r²SCAN+rVV10": {"on_each_member's_sign": {"agree": 2, "disagree": 0}, "on_each_pair's_order": {"agree": 1, "disagree": 0}, "mean_difference": 0.045, "mean_absolute_difference_as_percent_of_the_mean_size": 54.8, "mean_absolute_difference_in_changes_between_members_as_percent_of_their_mean_size": 54.8}}}]}